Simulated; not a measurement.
{"material": "ScAu on β-Ga₂O₃(001)", "family": "contacts to zinc oxide and gallium oxide", "design": {"semiconductor": "beta-Ga2O3", "face": "(001)", "contact": "ScAu"}, "name": "ScAu on β-Ga₂O₃(001)", "semiconductor": "beta-Ga2O3", "semiconductor_face": "(001)", "contact": "ScAu", "contact_structure": "relaxed from COD 1510291", "contact_space_group": "Pm-3m", "spin": "none, so any magnetic order is left out", "terminating_element": null, "segregated_element": null, "method": "Periodic cells of alternating semiconductor and contact, each with two interfaces and its own orientation of the contact, which takes the strain. The learned potential PET-MAD chose each cell's endings and arrangement. The DFT code then relaxed all but the semiconductor's middle in r²SCAN (PAW, 480 eV). A barrier joins r²SCAN's Fermi level to the bulk's HSE06 band edges through the electrostatic potential in that middle. It and the interface energy are means of the cell's two interfaces. The interface energy is against the bulk semiconductor and the strained contact, whose strain energy is the learned potential's, at the chemical potentials given, which are in the middle of any range that is left free, and against the pure element for any added atoms. That with no reservoir has each cell at the potentials that favour it least, of those that the two crystals allow. A relaxation has settled once its forces are under 0.12 eV/Å and the next step promises under 0.03 eV, or once they are under 0.35 eV/Å and two steps have gained under 0.03 eV.", "check_against_measurements": {"summary": "This method failed its comparison with measurements on such contacts. Against published electron barriers of 28 contacts on ZnO and β-Ga₂O₃, it was 0.57 eV off (root mean square), and 0.28 eV too low on average. The difference between two contacts was 0.75 eV off, which is worse than the 0.25 eV of predicting none, as it makes barriers vary with the metal far more than measured ones do. Compounds and interface energies are unchecked. That comparison came before the search was made to favour stoichiometric faces, and a rerun of most of its cases was still worse than predicting none. The calculated gaps of ZnO and β-Ga₂O₃ are only 2.50 and 4.19 eV, against a measured 3.35 (as quoted in Allen's thesis, University of Canterbury, 2008) and 4.88 (as quoted by Mock et al., Physical Review B 96, 245205, 2017), so hole barriers are probably too low. So these values are this method's, and aren't known to be a real contact's.", "properties": {}}, "notes": ["every interface is clean and at 0 K; the search lets the outer 3 to 4 Å of each crystal mix, which for a reactive metal can take up most or all of the contact, as that may be only 11 Å thick", "the search is short and can miss the lowest arrangement, and the barriers have no image lowering or band bending", "the k-mesh is shifted to leave out the zone's centre, so states at a band's very edge aren't sampled; a negative barrier means that the Fermi level lies in the band, and its size is rough", "in choosing the cells, any more or less O than a stoichiometric face has was priced at whichever end of the semiconductor's range of chemical potentials favours it least"], "caution": "Some of these results are doubtful; see the notes after them.", "electron_barrier_eV": -0.04, "hole_barrier_eV": 4.23, "hse06_band_gap_eV": 4.19, "interface_energy_J_per_m2": -3.18, "interface_energy_with_no_reservoir_J_per_m2": -1.03, "values_are": "means over the cells", "cells_without_a_result": 0, "barrier_standard_error_eV": 0.19, "barrier_standard_error_is": "from the 0.27 eV by which such a contact's cells usually scatter", "chemical_potentials_against_the_elements_eV": {"Ga": -2.61, "O": -1.74, "Sc": -0.88, "Au": -0.88}, "cells": [{"contact_face": "(210)", "contact_strains_percent": [1.6, -4.6], "area_angstrom2": 74.5, "formula": "Au24Ga64O107Sc27", "electron_barrier_eV": -0.04, "hole_barrier_eV": 4.23, "interface_energy_J_per_m2": -3.44, "rough_electron_barriers_at_the_semiconductors_upper_and_lower_faces_from_the_field_in_its_middle_eV": [-0.1, 0.02], "k_mesh": [4, 4, 1], "largest_force_eV_per_angstrom": 0.107, "relaxation_settled": true, "thickest_mixed_layer_angstrom": 1.3, "contact_atoms": 51, "contact_atoms_over_3.6_angstrom_from_the_semiconductors": 26, "structure_from_the_learned_potential": {"lattice_angstrom": [[4.557, 6.128, 0.0], [-7.596, 6.128, 0.0], [2.184, -0.246, 37.798]], "species": ["Sc", "Sc", "Au", "Sc", "Au", "Au", "Au", "Au", "Au", "O", "O", "Sc", "Sc", "Sc", "Sc", "Sc", "Sc", "O", "O", "O", "O", "O", "O", "O", "O", "O", "Ga", "Ga", "O", "O", "Ga", "O", "Ga", "Ga", "Ga", "Ga", "Ga", "O", "O", "O", "O", "O", "O", "O", "O", "Ga", "Ga", "Ga", "Ga", "O", "O", "O", "O", "Ga", "Ga", "Ga", "Ga", "O", "O", "O", "O", "O", "O", "O", "O", "Ga", "Ga", "Ga", "Ga", "O", "O", "O", "O", "Ga", "Ga", "Ga", "Ga", "O", "O", "O", "O", "O", "O", "O", "O", "Ga", "Ga", "Ga", "Ga", "O", "O", "O", "O", "Ga", "Ga", "Ga", "Ga", "O", "O", "O", "O", "O", "O", "O", "O", "Ga", "Ga", "Ga", "Ga", "O", "O", "O", "O", "Ga", "Ga", "Ga", "Ga", "O", "O", "O", "O", "O", "O", "O", "O", "Ga", "Ga", "Ga", "Ga", "O", "O", "O", "O", "Ga", "Ga", "Ga", "Ga", "O", "O", "O", "O", "O", "O", "O", "O", "Ga", "Ga", "Ga", "Ga", "O", "O", "O", "O", "Ga", "Ga", "Ga", "Ga", "O", "O", "O", "O", "O", "O", "O", "O", "Ga", "Ga", "Ga", "Ga", "O", "O", "O", "O", "Ga", "Ga", "Ga", "Ga", "O", "O", "O", "O", "O", "O", "O", "O", "Sc", "Sc", "Sc", "Sc", "Sc", "Sc", "O", "Au", "Au", "Au", "Au", "Au", "Au", "Sc", "Sc", "Sc", "Au", "Au", "Au", "Sc", "Sc", "Sc", "Au", "Au", "Au", "Sc", "Sc", "Sc", "Au", "Au", "Au", "Sc", "Sc", "Sc", "Au", "Au", "Au"], "cartesian_positions_angstrom": [[-2.678, 2.421, -15.878], [-5.064, 4.543, -15.736], [-0.769, 7.915, -15.402], [-0.04, 0.417, -15.212], [-2.977, 9.728, -15.02], [1.623, 6.101, -14.775], [1.563, 3.072, -14.547], [-0.971, 4.395, -14.992], [-4.539, 6.865, -14.311], [-0.135, 0.383, -13.13], [-1.527, 6.6, -12.786], [-1.575, 8.529, -12.728], [3.127, 4.743, -12.716], [-2.966, 5.241, -12.544], [-6.079, 5.542, -12.426], [0.038, 5.297, -12.466], [-1.407, 1.696, -12.327], [-4.697, 3.927, -12.021], [-2.848, 10.032, -11.819], [1.529, 4.036, -11.798], [-1.485, 3.819, -11.899], [3.01, 6.313, -10.916], [-6.071, 6.268, -10.646], [0.022, 6.137, -10.656], [-3.085, 5.999, -10.668], [-1.492, 8.398, -10.21], [0.032, 9.514, -10.207], [1.526, 3.291, -10.125], [1.553, 8.457, -10.155], [-0.054, 2.31, -10.109], [-3.029, 9.432, -10.046], [-4.536, 8.42, -9.966], [-1.525, 3.438, -10.036], [1.526, 6.52, -9.568], [-1.519, 6.526, -9.565], [-0.015, 0.428, -9.526], [-4.542, 6.523, -9.504], [-3.064, 10.81, -8.855], [1.554, 4.642, -8.847], [-4.592, 4.62, -8.84], [-1.51, 4.694, -8.763], [3.035, 6.755, -8.213], [0.014, 6.756, -8.158], [-3.031, 6.744, -8.159], [-6.088, 6.736, -8.128], [3.029, 4.825, -7.415], [-1.524, 10.971, -7.406], [0.014, 4.869, -7.389], [-3.037, 4.848, -7.381], [-1.535, 9.036, -7.257], [0.002, 2.922, -7.233], [-3.03, 2.918, -7.237], [-4.556, 9.038, -7.186], [-0.001, 8.08, -6.824], [-1.516, 1.94, -6.824], [-6.082, 8.068, -6.801], [-3.039, 8.06, -6.801], [-3.049, 11.319, -6.29], [-4.561, 5.192, -6.284], [1.529, 5.213, -6.281], [-1.515, 5.215, -6.268], [-0.002, 7.631, -5.067], [-1.519, 1.486, -5.07], [-3.037, 7.604, -5.053], [-6.08, 7.608, -5.052], [-3.038, 10.878, -4.484], [-4.557, 4.751, -4.484], [1.519, 4.751, -4.484], [-1.519, 4.751, -4.484], [0.0, 3.757, -4.196], [-4.557, 9.885, -4.196], [-3.038, 3.757, -4.196], [-1.519, 9.885, -4.196], [0.0, 1.848, -3.866], [-4.557, 7.976, -3.866], [1.519, 7.976, -3.866], [-1.519, 7.976, -3.866], [-3.038, 12.213, -3.178], [-4.557, 6.085, -3.178], [1.519, 6.085, -3.178], [-1.519, 6.085, -3.178], [0.0, 8.141, -2.462], [-1.519, 2.013, -2.462], [-3.038, 8.141, -2.462], [-6.076, 8.141, -2.462], [0.0, 6.251, -1.775], [3.038, 6.251, -1.775], [-3.038, 6.251, -1.775], [-6.076, 6.251, -1.775], [0.0, 4.341, -1.445], [3.038, 4.341, -1.445], [-3.038, 4.341, -1.445], [-1.519, 10.469, -1.445], [0.0, 9.476, -1.156], [-1.519, 3.348, -1.156], [-3.038, 9.476, -1.156], [1.519, 3.348, -1.156], [0.0, 0.476, -0.616], [-4.557, 6.604, -0.616], [1.519, 6.604, -0.616], [-1.519, 6.604, -0.616], [0.0, 9.008, 0.616], [-1.519, 2.88, 0.616], [-3.038, 9.008, 0.616], [1.519, 2.88, 0.616], [0.0, 0.008, 1.156], [-4.557, 6.136, 1.156], [1.519, 6.136, 1.156], [-1.519, 6.136, 1.156], [0.0, 5.143, 1.445], [3.038, 5.143, 1.445], [-3.038, 5.143, 1.445], [-6.076, 5.143, 1.445], [0.0, 3.233, 1.775], [-4.557, 9.361, 1.775], [-3.038, 3.233, 1.775], [-1.519, 9.361, 1.775], [0.0, 1.343, 2.462], [-4.557, 7.471, 2.462], [1.519, 7.471, 2.462], [-1.519, 7.471, 2.462], [0.0, 9.527, 3.178], [-1.519, 3.399, 3.178], [-3.038, 9.527, 3.178], [1.519, 3.399, 3.178], [0.0, 7.636, 3.866], [-1.519, 1.509, 3.866], [-3.038, 7.636, 3.866], [-6.076, 7.636, 3.866], [0.0, 5.727, 4.196], [3.038, 5.727, 4.196], [-3.038, 5.727, 4.196], [-6.076, 5.727, 4.196], [-4.557, 4.734, 4.484], [-1.519, 4.734, 4.484], [-3.038, 10.861, 4.484], [1.519, 4.734, 4.484], [-0.004, 1.857, 5.075], [-4.554, 8.005, 5.06], [1.521, 7.991, 5.061], [-1.521, 8.017, 5.046], [-4.563, 4.286, 6.282], [-1.52, 4.263, 6.27], [-3.036, 10.444, 6.302], [1.522, 4.276, 6.285], [-1.519, 7.537, 6.782], [1.523, 7.511, 6.803], [-0.007, 1.42, 6.837], [-4.55, 7.567, 6.816], [-0.011, 6.541, 7.175], [-3.034, 6.571, 7.208], [-6.068, 6.594, 7.233], [3.037, 6.562, 7.28], [-3.036, 4.64, 7.38], [-1.515, 10.805, 7.411], [-0.008, 4.608, 7.396], [3.038, 4.628, 7.421], [-1.527, 8.871, 8.129], [-3.022, 2.729, 8.132], [-4.538, 8.879, 8.172], [-0.019, 2.733, 8.201], [-1.554, 4.799, 8.808], [-4.555, 4.833, 8.821], [1.529, 4.794, 8.833], [-3.012, 10.983, 8.908], [0.008, 9.008, 9.38], [-1.56, 2.984, 9.612], [-3.002, 9.096, 9.563], [1.513, 2.949, 9.575], [0.052, 7.126, 9.894], [-3.04, 7.197, 10.051], [-6.088, 7.201, 10.097], [3.013, 7.198, 10.285], [-1.506, 6.196, 9.983], [1.526, 6.074, 10.124], [-4.567, 6.174, 10.073], [-7.582, 6.138, 10.226], [-1.451, 9.393, 10.729], [-4.518, 9.454, 10.717], [-3.157, 3.217, 10.741], [-0.02, 3.344, 10.757], [-1.478, 5.596, 11.718], [-4.588, 5.66, 11.906], [1.706, 5.421, 11.913], [-3.132, 11.932, 12.089], [-0.037, 9.732, 12.081], [-1.754, 0.983, 12.657], [-0.052, 4.42, 12.425], [-4.196, 10.059, 12.548], [-2.85, 6.391, 12.884], [-5.999, 6.741, 13.256], [-4.103, 8.019, 13.32], [-0.59, 7.777, 14.09], [-2.708, 3.609, 14.25], [-0.161, 2.471, 14.36], [-0.996, 10.418, 14.778], [1.642, 6.515, 15.154], [-3.578, 11.16, 15.187], [-3.198, 8.378, 15.21], [1.646, 3.846, 16.05], [-1.052, 5.691, 15.673], [-3.713, 5.654, 16.369], [-1.206, 3.292, 16.888], [-6.182, 7.118, 16.161], [0.634, 8.684, 16.677], [3.402, 6.699, 17.342], [-1.772, 10.621, 17.657], [-1.84, 7.683, 17.665], [0.63, 6.022, 18.08], [-4.463, 10.282, 18.501], [-2.402, 5.002, 18.764], [0.4, 3.244, 19.022], [-4.604, 7.398, 18.4], [-4.908, 4.796, 20.114], [-2.205, 2.134, 19.412], [-7.306, 6.466, 19.85], [-0.34, 8.032, 20.082], [2.175, 5.666, 20.602], [-2.878, 9.883, 20.925], [-2.932, 6.972, 20.688], [-0.567, 5.176, 20.847], [-5.374, 8.521, 20.806]]}, "structure_relaxed_in_r2scan": {"lattice_angstrom": [[4.557, 6.128, 0.0], [-7.596, 6.128, 0.0], [2.17, -0.34, 37.798]], "species": ["Sc", "Sc", "Au", "Sc", "Au", "Au", "Au", "Au", "Au", "O", "O", "Sc", "Sc", "Sc", "Sc", "Sc", "Sc", "O", "O", "O", "O", "O", "O", "O", "O", "O", "Ga", "Ga", "O", "O", "Ga", "O", "Ga", "Ga", "Ga", "Ga", "Ga", "O", "O", "O", "O", "O", "O", "O", "O", "Ga", "Ga", "Ga", "Ga", "O", "O", "O", "O", "Ga", "Ga", "Ga", "Ga", "O", "O", "O", "O", "O", "O", "O", "O", "Ga", "Ga", "Ga", "Ga", "O", "O", "O", "O", "Ga", "Ga", "Ga", "Ga", "O", "O", "O", "O", "O", "O", "O", "O", "Ga", "Ga", "Ga", "Ga", "O", "O", "O", "O", "Ga", "Ga", "Ga", "Ga", "O", "O", "O", "O", "O", "O", "O", "O", "Ga", "Ga", "Ga", "Ga", "O", "O", "O", "O", "Ga", "Ga", "Ga", "Ga", "O", "O", "O", "O", "O", "O", "O", "O", "Ga", "Ga", "Ga", "Ga", "O", "O", "O", "O", "Ga", "Ga", "Ga", "Ga", "O", "O", "O", "O", "O", "O", "O", "O", "Ga", "Ga", "Ga", "Ga", "O", "O", "O", "O", "Ga", "Ga", "Ga", "Ga", "O", "O", "O", "O", "O", "O", "O", "O", "Ga", "Ga", "Ga", "Ga", "O", "O", "O", "O", "Ga", "Ga", "Ga", "Ga", "O", "O", "O", "O", "O", "O", "O", "O", "Sc", "Sc", "Sc", "Sc", "Sc", "Sc", "O", "Au", "Au", "Au", "Au", "Au", "Au", "Sc", "Sc", "Sc", "Au", "Au", "Au", "Sc", "Sc", "Sc", "Au", "Au", "Au", "Sc", "Sc", "Sc", "Au", "Au", "Au", "Sc", "Sc", "Sc", "Au", "Au", "Au"], "cartesian_positions_angstrom": [[-2.687, 2.392, -15.864], [-5.111, 4.526, -15.747], [-0.798, 7.919, -15.429], [-0.052, 0.412, -15.248], [-2.999, 9.702, -14.976], [1.626, 6.109, -14.739], [1.61, 3.114, -14.595], [-1.009, 4.247, -14.872], [-4.519, 6.857, -14.301], [-0.131, 0.38, -13.161], [-1.524, 6.608, -12.724], [-1.586, 8.546, -12.763], [3.143, 4.718, -12.78], [-2.943, 5.221, -12.6], [-6.082, 5.555, -12.448], [0.028, 5.275, -12.487], [-1.432, 1.723, -12.466], [-4.682, 3.944, -12.0], [-2.852, 10.05, -11.793], [1.56, 4.066, -11.762], [-1.491, 3.791, -11.83], [3.034, 6.385, -10.877], [-6.073, 6.265, -10.638], [0.027, 6.108, -10.632], [-3.085, 5.992, -10.655], [-1.496, 8.401, -10.158], [0.014, 9.524, -10.207], [1.543, 3.315, -10.114], [1.513, 8.468, -10.044], [-0.008, 2.338, -9.975], [-3.025, 9.444, -10.053], [-4.529, 8.432, -9.912], [-1.524, 3.389, -10.014], [1.533, 6.531, -9.595], [-1.526, 6.51, -9.616], [-0.023, 0.44, -9.562], [-4.539, 6.528, -9.529], [-3.06, 10.816, -8.83], [1.566, 4.66, -8.807], [-4.598, 4.625, -8.812], [-1.513, 4.679, -8.745], [3.041, 6.757, -8.172], [0.009, 6.749, -8.127], [-3.04, 6.738, -8.132], [-6.083, 6.736, -8.1], [3.032, 4.847, -7.422], [-1.524, 10.989, -7.418], [0.012, 4.888, -7.403], [-3.037, 4.859, -7.398], [-1.536, 9.052, -7.179], [0.003, 2.946, -7.131], [-3.032, 2.934, -7.145], [-4.556, 9.059, -7.108], [-0.004, 8.077, -6.828], [-1.514, 1.943, -6.82], [-6.079, 8.071, -6.805], [-3.042, 8.058, -6.807], [-3.046, 11.331, -6.266], [-4.559, 5.199, -6.261], [1.529, 5.225, -6.255], [-1.518, 5.227, -6.246], [-0.002, 7.645, -5.039], [-1.518, 1.499, -5.038], [-3.038, 7.622, -5.028], [-6.078, 7.623, -5.025], [-3.038, 10.878, -4.484], [-4.557, 4.751, -4.484], [1.519, 4.751, -4.484], [-1.519, 4.751, -4.484], [0.0, 3.757, -4.196], [-4.557, 9.885, -4.196], [-3.038, 3.757, -4.196], [-1.519, 9.885, -4.196], [0.0, 1.848, -3.866], [-4.557, 7.976, -3.866], [1.519, 7.976, -3.866], [-1.519, 7.976, -3.866], [-3.038, 12.213, -3.178], [-4.557, 6.085, -3.178], [1.519, 6.085, -3.178], [-1.519, 6.085, -3.178], [0.0, 8.141, -2.462], [-1.519, 2.013, -2.462], [-3.038, 8.141, -2.462], [-6.076, 8.141, -2.462], [0.0, 6.251, -1.775], [3.038, 6.251, -1.775], [-3.038, 6.251, -1.775], [-6.076, 6.251, -1.775], [0.0, 4.341, -1.445], [3.038, 4.341, -1.445], [-3.038, 4.341, -1.445], [-1.519, 10.469, -1.445], [0.0, 9.476, -1.156], [-1.519, 3.348, -1.156], [-3.038, 9.476, -1.156], [1.519, 3.348, -1.156], [0.0, 0.476, -0.616], [-4.557, 6.604, -0.616], [1.519, 6.604, -0.616], [-1.519, 6.604, -0.616], [0.0, 9.008, 0.616], [-1.519, 2.88, 0.616], [-3.038, 9.008, 0.616], [1.519, 2.88, 0.616], [0.0, 0.008, 1.156], [-4.557, 6.136, 1.156], [1.519, 6.136, 1.156], [-1.519, 6.136, 1.156], [0.0, 5.143, 1.445], [3.038, 5.143, 1.445], [-3.038, 5.143, 1.445], [-6.076, 5.143, 1.445], [0.0, 3.233, 1.775], [-4.557, 9.361, 1.775], [-3.038, 3.233, 1.775], [-1.519, 9.361, 1.775], [0.0, 1.343, 2.462], [-4.557, 7.471, 2.462], [1.519, 7.471, 2.462], [-1.519, 7.471, 2.462], [0.0, 9.527, 3.178], [-1.519, 3.399, 3.178], [-3.038, 9.527, 3.178], [1.519, 3.399, 3.178], [0.0, 7.636, 3.866], [-1.519, 1.509, 3.866], [-3.038, 7.636, 3.866], [-6.076, 7.636, 3.866], [0.0, 5.727, 4.196], [3.038, 5.727, 4.196], [-3.038, 5.727, 4.196], [-6.076, 5.727, 4.196], [-4.557, 4.734, 4.484], [-1.519, 4.734, 4.484], [-3.038, 10.861, 4.484], [1.519, 4.734, 4.484], [-0.004, 1.853, 5.042], [-4.554, 8.0, 5.029], [1.52, 7.98, 5.031], [-1.519, 8.007, 5.016], [-4.565, 4.291, 6.259], [-1.518, 4.265, 6.251], [-3.036, 10.448, 6.282], [1.523, 4.285, 6.268], [-1.518, 7.548, 6.781], [1.519, 7.524, 6.804], [-0.006, 1.442, 6.836], [-4.55, 7.581, 6.816], [-0.011, 6.54, 7.105], [-3.036, 6.568, 7.117], [-6.07, 6.596, 7.148], [3.04, 6.568, 7.199], [-3.037, 4.642, 7.39], [-1.516, 10.814, 7.419], [-0.008, 4.61, 7.416], [3.039, 4.639, 7.436], [-1.521, 8.889, 8.09], [-3.04, 2.748, 8.093], [-4.536, 8.898, 8.138], [-0.01, 2.752, 8.169], [-1.553, 4.813, 8.784], [-4.564, 4.863, 8.785], [1.536, 4.82, 8.82], [-3.018, 10.996, 8.883], [0.002, 9.021, 9.381], [-1.567, 2.999, 9.655], [-3.002, 9.104, 9.567], [1.51, 2.968, 9.595], [0.048, 7.128, 9.849], [-3.044, 7.201, 9.941], [-6.092, 7.209, 10.033], [3.012, 7.214, 10.207], [-1.511, 6.206, 9.993], [1.527, 6.096, 10.15], [-4.566, 6.188, 10.084], [-7.592, 6.162, 10.232], [-1.447, 9.389, 10.687], [-4.516, 9.442, 10.702], [-3.177, 3.266, 10.68], [-0.013, 3.396, 10.718], [-1.505, 5.594, 11.7], [-4.582, 5.668, 11.88], [1.684, 5.424, 11.906], [-3.114, 11.913, 12.063], [-0.038, 9.723, 12.102], [-1.758, 0.852, 12.832], [-0.075, 4.432, 12.451], [-4.152, 9.989, 12.567], [-2.837, 6.31, 12.967], [-5.98, 6.69, 13.261], [-4.09, 7.995, 13.358], [-0.605, 7.76, 14.068], [-2.68, 3.618, 14.196], [-0.108, 2.487, 14.335], [-0.953, 10.454, 14.712], [1.592, 6.51, 15.249], [-3.589, 11.145, 15.153], [-3.218, 8.361, 15.238], [1.643, 3.842, 16.096], [-1.089, 5.71, 15.712], [-3.746, 5.584, 16.412], [-1.153, 3.273, 16.901], [-6.188, 7.111, 16.162], [0.669, 8.666, 16.815], [3.417, 6.647, 17.37], [-1.761, 10.58, 17.648], [-1.856, 7.666, 17.654], [0.627, 5.977, 18.12], [-4.454, 10.229, 18.479], [-2.351, 4.987, 18.817], [0.38, 3.224, 19.103], [-4.619, 7.325, 18.423], [-4.904, 4.699, 20.102], [-2.214, 2.062, 19.398], [-7.305, 6.395, 19.833], [-0.352, 7.934, 20.1], [2.171, 5.592, 20.624], [-2.876, 9.826, 20.869], [-2.959, 6.901, 20.735], [-0.572, 5.157, 21.021], [-5.364, 8.459, 20.812]]}}, {"contact_face": "(210)", "contact_strains_percent": [1.6, -4.6], "area_angstrom2": 74.5, "formula": "Au24Ga65O106Sc28", "electron_barrier_eV": -0.04, "hole_barrier_eV": 4.22, "interface_energy_J_per_m2": -2.93, "rough_electron_barriers_at_the_semiconductors_upper_and_lower_faces_from_the_field_in_its_middle_eV": [-0.33, 0.25], "k_mesh": [4, 4, 1], "largest_force_eV_per_angstrom": 0.101, "relaxation_settled": true, "thickest_mixed_layer_angstrom": 2.2, "contact_atoms": 52, "contact_atoms_over_3.6_angstrom_from_the_semiconductors": 25, "structure_from_the_learned_potential": {"lattice_angstrom": [[4.557, 6.128, 0.0], [-7.596, 6.128, 0.0], [0.03, -0.966, 38.309]], "species": ["Sc", "Sc", "Sc", "Au", "Au", "Au", "Au", "O", "Sc", "Au", "Au", "Sc", "O", "O", "Sc", "Sc", "Sc", "Sc", "O", "O", "Ga", "O", "O", "O", "O", "O", "Ga", "Ga", "Ga", "Ga", "O", "O", "O", "Ga", "Ga", "Ga", "Ga", "O", "O", "O", "O", "O", "O", "O", "O", "Ga", "Ga", "Ga", "Ga", "O", "O", "O", "O", "Ga", "Ga", "Ga", "Ga", "O", "O", "O", "O", "O", "O", "O", "O", "Ga", "Ga", "Ga", "Ga", "O", "O", "O", "O", "Ga", "Ga", "Ga", "Ga", "O", "O", "O", "O", "O", "O", "O", "O", "Ga", "Ga", "Ga", "Ga", "O", "O", "O", "O", "Ga", "Ga", "Ga", "Ga", "O", "O", "O", "O", "O", "O", "O", "O", "Ga", "Ga", "Ga", "Ga", "O", "O", "O", "O", "Ga", "Ga", "Ga", "Ga", "O", "O", "O", "O", "O", "O", "O", "O", "Ga", "Ga", "Ga", "Ga", "O", "O", "O", "O", "Ga", "Ga", "Ga", "Ga", "O", "O", "O", "O", "O", "O", "O", "O", "Ga", "Ga", "Ga", "Ga", "O", "O", "O", "O", "Ga", "Ga", "Ga", "Ga", "O", "O", "O", "O", "O", "O", "O", "O", "Ga", "Ga", "Ga", "Ga", "O", "O", "Ga", "O", "Ga", "Ga", "Ga", "O", "O", "O", "O", "O", "O", "O", "O", "O", "Sc", "Sc", "Sc", "Sc", "O", "Sc", "Sc", "Au", "Au", "Au", "Sc", "Au", "Au", "Au", "Sc", "Sc", "Sc", "Au", "Au", "Au", "Sc", "Sc", "Sc", "Au", "Au", "Au", "Sc", "Sc", "Sc", "Au", "Au", "Au", "Sc", "Sc", "Sc", "Au", "Au", "Au"], "cartesian_positions_angstrom": [[0.522, 5.728, -16.19], [-2.42, 7.621, -15.73], [-4.137, 10.257, -15.55], [2.937, 6.938, -15.606], [0.31, 8.441, -15.287], [-6.625, 5.878, -14.961], [-3.923, 5.608, -14.579], [-3.29, 8.869, -14.318], [-0.337, 2.827, -14.045], [-0.956, 6.278, -13.827], [1.587, 4.887, -13.768], [-1.512, 9.554, -13.304], [0.942, 1.694, -13.001], [-1.988, 2.788, -12.949], [-4.725, 8.539, -12.817], [-2.857, 4.675, -12.342], [-7.573, 6.102, -12.165], [1.372, 7.556, -12.147], [-3.038, 10.041, -11.969], [0.06, 9.506, -11.944], [-0.061, 4.869, -11.775], [2.938, 6.468, -11.033], [-3.09, 6.03, -10.795], [-6.231, 6.133, -10.703], [0.086, 6.48, -10.696], [-4.627, 8.424, -10.43], [1.429, 3.488, -10.345], [-1.398, 3.462, -10.187], [-3.105, 9.511, -10.174], [-0.062, 9.368, -10.057], [-2.962, 2.363, -10.035], [-1.638, 8.436, -9.923], [0.038, 2.332, -9.805], [-4.607, 6.474, -9.676], [-1.595, 6.544, -9.561], [0.044, 0.516, -9.345], [1.555, 6.572, -9.4], [-3.137, 10.815, -8.877], [-4.618, 4.636, -8.871], [1.57, 4.692, -8.855], [-1.501, 4.719, -8.771], [-3.105, 6.739, -8.215], [-6.04, 6.718, -8.12], [3.047, 6.768, -8.136], [0.019, 6.776, -8.126], [-3.031, 4.865, -7.418], [3.028, 4.798, -7.418], [-1.512, 10.951, -7.396], [-0.007, 4.865, -7.398], [-4.555, 9.01, -7.267], [-3.045, 2.937, -7.206], [-1.53, 9.039, -7.179], [0.007, 2.946, -7.122], [-3.045, 8.037, -6.834], [-6.072, 8.078, -6.803], [-1.522, 1.989, -6.786], [-0.001, 8.086, -6.785], [-3.045, 11.307, -6.294], [-4.549, 5.191, -6.284], [1.528, 5.195, -6.284], [-1.529, 5.239, -6.263], [0.002, 7.612, -5.042], [-1.523, 1.474, -5.051], [-3.044, 7.616, -5.065], [-6.073, 7.604, -5.052], [-3.038, 10.878, -4.484], [-4.557, 4.751, -4.484], [1.519, 4.751, -4.484], [-1.519, 4.751, -4.484], [0.0, 3.757, -4.196], [-4.557, 9.885, -4.196], [-3.038, 3.757, -4.196], [-1.519, 9.885, -4.196], [0.0, 1.848, -3.866], [-4.557, 7.976, -3.866], [1.519, 7.976, -3.866], [-1.519, 7.976, -3.866], [-3.038, 12.213, -3.178], [-4.557, 6.085, -3.178], [1.519, 6.085, -3.178], [-1.519, 6.085, -3.178], [0.0, 8.141, -2.462], [-1.519, 2.013, -2.462], [-3.038, 8.141, -2.462], [-6.076, 8.141, -2.462], [0.0, 6.251, -1.775], [3.038, 6.251, -1.775], [-3.038, 6.251, -1.775], [-6.076, 6.251, -1.775], [0.0, 4.341, -1.445], [3.038, 4.341, -1.445], [-3.038, 4.341, -1.445], [-1.519, 10.469, -1.445], [0.0, 9.476, -1.156], [-1.519, 3.348, -1.156], [-3.038, 9.476, -1.156], [1.519, 3.348, -1.156], [0.0, 0.476, -0.616], [-4.557, 6.604, -0.616], [1.519, 6.604, -0.616], [-1.519, 6.604, -0.616], [0.0, 9.008, 0.616], [-1.519, 2.88, 0.616], [-3.038, 9.008, 0.616], [1.519, 2.88, 0.616], [0.0, 0.008, 1.156], [-4.557, 6.136, 1.156], [1.519, 6.136, 1.156], [-1.519, 6.136, 1.156], [0.0, 5.143, 1.445], [3.038, 5.143, 1.445], [-3.038, 5.143, 1.445], [-6.076, 5.143, 1.445], [0.0, 3.233, 1.775], [-4.557, 9.361, 1.775], [-3.038, 3.233, 1.775], [-1.519, 9.361, 1.775], [0.0, 1.343, 2.462], [-4.557, 7.471, 2.462], [1.519, 7.471, 2.462], [-1.519, 7.471, 2.462], [0.0, 9.527, 3.178], [-1.519, 3.399, 3.178], [-3.038, 9.527, 3.178], [1.519, 3.399, 3.178], [0.0, 7.636, 3.866], [-1.519, 1.509, 3.866], [-3.038, 7.636, 3.866], [-6.076, 7.636, 3.866], [0.0, 5.727, 4.196], [3.038, 5.727, 4.196], [-3.038, 5.727, 4.196], [-6.076, 5.727, 4.196], [-4.557, 4.734, 4.484], [-1.519, 4.734, 4.484], [-3.038, 10.861, 4.484], [1.519, 4.734, 4.484], [0.004, 1.874, 5.045], [-4.558, 7.991, 5.082], [1.517, 8.007, 5.065], [-1.522, 8.004, 5.065], [-4.563, 4.286, 6.296], [-1.532, 4.279, 6.275], [-3.043, 10.416, 6.292], [1.54, 4.291, 6.286], [0.021, 1.35, 6.764], [1.508, 7.523, 6.804], [-1.526, 7.577, 6.82], [-4.556, 7.576, 6.849], [-0.017, 6.563, 7.193], [3.034, 6.554, 7.192], [-6.055, 6.547, 7.231], [-3.036, 6.598, 7.277], [0.012, 4.64, 7.361], [-3.052, 4.671, 7.388], [-1.53, 10.752, 7.422], [3.039, 4.62, 7.44], [0.042, 2.724, 8.055], [-3.066, 2.739, 8.183], [-1.535, 8.884, 8.189], [-4.552, 8.876, 8.229], [-1.569, 4.775, 8.78], [-3.05, 10.969, 8.857], [-4.518, 4.817, 8.887], [1.454, 4.796, 8.885], [-1.448, 2.836, 9.245], [-0.019, 9.073, 9.571], [1.493, 2.984, 9.651], [-3.05, 9.123, 9.644], [2.945, 7.177, 9.881], [-0.034, 7.174, 9.943], [-1.517, 6.126, 9.998], [-6.112, 7.209, 10.057], [4.485, 6.212, 10.083], [-4.633, 6.125, 10.156], [1.466, 6.146, 10.155], [-3.061, 7.157, 10.26], [-0.21, 3.171, 10.663], [-1.518, 9.482, 10.757], [-4.574, 9.466, 10.814], [-3.332, 3.217, 11.154], [-1.46, 5.466, 11.733], [-3.156, 11.868, 11.857], [-4.704, 5.721, 12.006], [1.547, 5.603, 11.908], [-1.564, 3.452, 12.135], [-0.457, 9.621, 12.459], [3.074, 4.397, 12.513], [-2.945, 6.732, 12.621], [-1.208, 7.766, 13.066], [-6.319, 6.632, 12.978], [0.118, 6.134, 13.192], [0.547, 3.181, 14.15], [-4.366, 8.422, 14.498], [-2.054, 4.896, 14.544], [-1.72, 7.873, 15.191], [-2.23, 10.65, 14.763], [1.08, 8.321, 14.817], [3.151, 6.315, 15.175], [-4.297, 4.69, 16.025], [-6.37, 7.094, 16.1], [-1.288, 2.861, 16.129], [-3.817, 7.516, 17.319], [1.181, 3.595, 17.063], [-1.618, 5.677, 17.284], [-3.759, 10.434, 17.127], [1.057, 6.478, 17.142], [-1.272, 8.655, 18.326], [-5.91, 5.423, 18.271], [-0.761, 1.039, 18.36], [-3.128, 3.044, 18.175], [-5.585, 8.241, 19.376], [-0.62, 3.858, 19.21], [-3.404, 5.63, 19.465], [-3.0, 8.411, 20.416], [1.99, 5.009, 19.44], [-0.7, 6.52, 20.17], [-7.574, 5.3, 20.471], [-2.633, 1.43, 20.566], [-5.095, 3.455, 21.469], [-5.114, 6.52, 21.493], [0.01, 2.011, 21.363], [-2.176, 4.021, 21.518]]}, "structure_relaxed_in_r2scan": {"lattice_angstrom": [[4.557, 6.128, 0.0], [-7.596, 6.128, 0.0], [-0.034, -0.96, 38.239]], "species": ["Sc", "Sc", "Sc", "Au", "Au", "Au", "Au", "O", "Sc", "Au", "Au", "Sc", "O", "O", "Sc", "Sc", "Sc", "Sc", "O", "O", "Ga", "O", "O", "O", "O", "O", "Ga", "Ga", "Ga", "Ga", "O", "O", "O", "Ga", "Ga", "Ga", "Ga", "O", "O", "O", "O", "O", "O", "O", "O", "Ga", "Ga", "Ga", "Ga", "O", "O", "O", "O", "Ga", "Ga", "Ga", "Ga", "O", "O", "O", "O", "O", "O", "O", "O", "Ga", "Ga", "Ga", "Ga", "O", "O", "O", "O", "Ga", "Ga", "Ga", "Ga", "O", "O", "O", "O", "O", "O", "O", "O", "Ga", "Ga", "Ga", "Ga", "O", "O", "O", "O", "Ga", "Ga", "Ga", "Ga", "O", "O", "O", "O", "O", "O", "O", "O", "Ga", "Ga", "Ga", "Ga", "O", "O", "O", "O", "Ga", "Ga", "Ga", "Ga", "O", "O", "O", "O", "O", "O", "O", "O", "Ga", "Ga", "Ga", "Ga", "O", "O", "O", "O", "Ga", "Ga", "Ga", "Ga", "O", "O", "O", "O", "O", "O", "O", "O", "Ga", "Ga", "Ga", "Ga", "O", "O", "O", "O", "Ga", "Ga", "Ga", "Ga", "O", "O", "O", "O", "O", "O", "O", "O", "Ga", "Ga", "Ga", "Ga", "O", "O", "Ga", "O", "Ga", "Ga", "Ga", "O", "O", "O", "O", "O", "O", "O", "O", "O", "Sc", "Sc", "Sc", "Sc", "O", "Sc", "Sc", "Au", "Au", "Au", "Sc", "Au", "Au", "Au", "Sc", "Sc", "Sc", "Au", "Au", "Au", "Sc", "Sc", "Sc", "Au", "Au", "Au", "Sc", "Sc", "Sc", "Au", "Au", "Au", "Sc", "Sc", "Sc", "Au", "Au", "Au"], "cartesian_positions_angstrom": [[0.535, 5.736, -16.153], [-2.395, 7.657, -15.75], [-4.211, 10.224, -15.634], [2.981, 6.913, -15.555], [0.32, 8.424, -15.257], [-6.601, 5.827, -14.935], [-3.922, 5.7, -14.531], [-3.308, 8.932, -14.374], [-0.406, 2.838, -14.027], [-1.046, 6.328, -13.774], [1.632, 4.961, -13.735], [-1.56, 9.558, -13.329], [0.872, 1.73, -12.953], [-2.025, 2.836, -12.843], [-4.783, 8.543, -12.912], [-2.884, 4.694, -12.326], [-7.584, 6.101, -12.185], [1.178, 7.644, -12.299], [-3.05, 10.029, -11.962], [0.018, 9.553, -11.927], [-0.005, 4.864, -11.797], [3.093, 6.382, -10.785], [-3.064, 6.003, -10.726], [-6.212, 6.115, -10.701], [0.12, 6.479, -10.688], [-4.62, 8.407, -10.349], [1.439, 3.464, -10.31], [-1.37, 3.45, -10.201], [-3.1, 9.498, -10.183], [-0.046, 9.372, -10.051], [-2.952, 2.375, -10.044], [-1.618, 8.437, -9.89], [0.046, 2.343, -9.716], [-4.616, 6.484, -9.693], [-1.574, 6.542, -9.567], [0.003, 0.486, -9.408], [1.611, 6.577, -9.444], [-3.102, 10.775, -8.829], [-4.606, 4.632, -8.839], [1.563, 4.696, -8.8], [-1.489, 4.722, -8.748], [-3.092, 6.742, -8.175], [-6.065, 6.71, -8.11], [3.05, 6.757, -8.075], [0.036, 6.781, -8.111], [-3.027, 4.88, -7.428], [3.027, 4.814, -7.416], [-1.519, 10.959, -7.42], [0.007, 4.88, -7.415], [-4.561, 9.022, -7.182], [-3.039, 2.954, -7.143], [-1.527, 9.05, -7.108], [0.01, 2.967, -7.036], [-3.043, 8.042, -6.831], [-6.083, 8.062, -6.817], [-1.516, 1.989, -6.789], [0.005, 8.084, -6.792], [-3.042, 11.309, -6.268], [-4.554, 5.193, -6.267], [1.53, 5.213, -6.25], [-1.523, 5.252, -6.241], [0.004, 7.631, -5.02], [-1.523, 1.497, -5.023], [-3.042, 7.63, -5.036], [-6.074, 7.617, -5.029], [-3.038, 10.878, -4.484], [-4.557, 4.751, -4.484], [1.519, 4.751, -4.484], [-1.519, 4.751, -4.484], [0.0, 3.757, -4.196], [-4.557, 9.885, -4.196], [-3.038, 3.757, -4.196], [-1.519, 9.885, -4.196], [0.0, 1.848, -3.866], [-4.557, 7.976, -3.866], [1.519, 7.976, -3.866], [-1.519, 7.976, -3.866], [-3.038, 12.213, -3.178], [-4.557, 6.085, -3.178], [1.519, 6.085, -3.178], [-1.519, 6.085, -3.178], [0.0, 8.141, -2.462], [-1.519, 2.013, -2.462], [-3.038, 8.141, -2.462], [-6.076, 8.141, -2.462], [0.0, 6.251, -1.775], [3.038, 6.251, -1.775], [-3.038, 6.251, -1.775], [-6.076, 6.251, -1.775], [0.0, 4.341, -1.445], [3.038, 4.341, -1.445], [-3.038, 4.341, -1.445], [-1.519, 10.469, -1.445], [0.0, 9.476, -1.156], [-1.519, 3.348, -1.156], [-3.038, 9.476, -1.156], [1.519, 3.348, -1.156], [0.0, 0.476, -0.616], [-4.557, 6.604, -0.616], [1.519, 6.604, -0.616], [-1.519, 6.604, -0.616], [0.0, 9.008, 0.616], [-1.519, 2.88, 0.616], [-3.038, 9.008, 0.616], [1.519, 2.88, 0.616], [0.0, 0.008, 1.156], [-4.557, 6.136, 1.156], [1.519, 6.136, 1.156], [-1.519, 6.136, 1.156], [0.0, 5.143, 1.445], [3.038, 5.143, 1.445], [-3.038, 5.143, 1.445], [-6.076, 5.143, 1.445], [0.0, 3.233, 1.775], [-4.557, 9.361, 1.775], [-3.038, 3.233, 1.775], [-1.519, 9.361, 1.775], [0.0, 1.343, 2.462], [-4.557, 7.471, 2.462], [1.519, 7.471, 2.462], [-1.519, 7.471, 2.462], [0.0, 9.527, 3.178], [-1.519, 3.399, 3.178], [-3.038, 9.527, 3.178], [1.519, 3.399, 3.178], [0.0, 7.636, 3.866], [-1.519, 1.509, 3.866], [-3.038, 7.636, 3.866], [-6.076, 7.636, 3.866], [0.0, 5.727, 4.196], [3.038, 5.727, 4.196], [-3.038, 5.727, 4.196], [-6.076, 5.727, 4.196], [-4.557, 4.734, 4.484], [-1.519, 4.734, 4.484], [-3.038, 10.861, 4.484], [1.519, 4.734, 4.484], [0.001, 1.858, 5.02], [-4.558, 7.98, 5.052], [1.518, 7.992, 5.038], [-1.521, 7.991, 5.036], [-4.564, 4.288, 6.276], [-1.537, 4.281, 6.254], [-3.042, 10.411, 6.273], [1.534, 4.275, 6.267], [0.006, 1.365, 6.775], [1.508, 7.526, 6.81], [-1.524, 7.576, 6.82], [-4.563, 7.585, 6.852], [-0.016, 6.548, 7.123], [3.027, 6.533, 7.121], [-6.063, 6.548, 7.164], [-3.04, 6.593, 7.206], [0.008, 4.623, 7.376], [-3.054, 4.667, 7.396], [-1.533, 10.752, 7.435], [3.037, 4.607, 7.451], [-0.004, 2.733, 8.041], [-3.063, 2.749, 8.153], [-1.527, 8.887, 8.159], [-4.543, 8.882, 8.206], [-1.568, 4.79, 8.763], [-3.044, 10.972, 8.842], [-4.536, 4.832, 8.859], [1.458, 4.791, 8.862], [-1.471, 2.853, 9.288], [-0.01, 9.074, 9.576], [1.49, 3.001, 9.717], [-3.052, 9.128, 9.67], [2.954, 7.165, 9.831], [-0.018, 7.173, 9.881], [-1.506, 6.136, 10.004], [-6.107, 7.216, 10.016], [4.494, 6.213, 10.094], [-4.624, 6.138, 10.155], [1.476, 6.148, 10.151], [-3.054, 7.164, 10.224], [-0.209, 3.18, 10.663], [-1.5, 9.463, 10.739], [-4.568, 9.49, 10.803], [-3.286, 3.237, 11.064], [-1.437, 5.489, 11.72], [-3.146, 11.853, 11.845], [-4.694, 5.71, 11.98], [1.543, 5.586, 11.879], [-1.551, 3.475, 12.182], [-0.424, 9.637, 12.461], [3.084, 4.408, 12.576], [-2.931, 6.742, 12.621], [-1.167, 7.789, 13.086], [-6.319, 6.622, 12.99], [0.153, 6.118, 13.205], [0.579, 3.194, 14.112], [-4.37, 8.342, 14.469], [-2.008, 4.928, 14.529], [-1.726, 7.868, 15.145], [-2.224, 10.648, 14.736], [1.081, 8.36, 14.738], [3.059, 6.206, 15.179], [-4.264, 4.759, 15.974], [-6.42, 7.075, 16.098], [-1.313, 2.804, 16.078], [-3.799, 7.535, 17.298], [1.159, 3.593, 17.042], [-1.588, 5.658, 17.244], [-3.763, 10.442, 17.15], [1.062, 6.468, 17.175], [-1.252, 8.646, 18.244], [-5.883, 5.433, 18.23], [-0.807, 0.965, 18.305], [-3.119, 3.063, 18.112], [-5.584, 8.22, 19.332], [-0.639, 3.816, 19.208], [-3.368, 5.619, 19.414], [-2.975, 8.425, 20.313], [1.97, 4.985, 19.453], [-0.672, 6.517, 20.079], [-7.584, 5.306, 20.437], [-2.604, 1.42, 20.564], [-5.082, 3.46, 21.403], [-5.134, 6.455, 21.406], [0.052, 2.006, 21.382], [-2.163, 3.995, 21.569]]}}], "notes_on_the_results": {"notes": ["in cells 1 and 2 one or more of the contact's atoms have at least four O neighbours, as in their oxide, which the mixed layer's thickness can miss; the barrier is that of this reacted interface", "in cells 1 and 2 the two interfaces together hold much more O than the semiconductor's formula gives, as the search could add and remove atoms; a real contact with less O to draw on could have another barrier", "at electron barriers under 0.31 eV the Fermi level is inside r²SCAN's own conduction band, whose electrons may hold the barrier up", "in 1 of its 2 cells the two crystals have mixed, so the interface isn't abrupt: the barrier there is that of the mixed layer found, and not of the contact's own crystal and face, and the interface energy includes the heat of that reaction, as far as this thin cell and short search let it go", "the search could add or remove atoms at the chemical potentials given, as if from a reservoir, and the interface energy includes what that gained; had the two crystals been their only source, with pure elements left over, the same cells would give −1.03 J/m², or less if those elements reacted in turn", "the valence edge is the highest level on the k-mesh, without spin–orbit coupling, so the gap and the hole barrier may be a little over this method's converged values"]}, "run_times": ["structure search with the learned potential PET-MAD, 2 runs (222 to 223 atoms): 854 to 1,049 s each on 16 vCPUs (AMD EPYC).", "r²SCAN relaxation, 2 runs (222 to 223 atoms): 296 to 535 s each on 16 vCPUs (AMD EPYC).", "r²SCAN single point (222 atoms): 1,048 s on 60 vCPUs (Intel Xeon).", "r²SCAN single point (223 atoms): 258 s on 60 vCPUs (AMD EPYC)."]}